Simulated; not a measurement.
{"formula": "C6H14Cl4N4", "space_group": "Pnnm", "property": "band gap under pressure", "method": {"name": "r²SCAN+rVV10, from cells of slightly less and more volume with the shape and atoms relaxed, at 0 K", "program": "dft", "known_error": "In our tests of r²SCAN on nine mostly stiff crystals without moments, the gap's dE/d ln V was on average 1.0 eV from the measured one and its dE/dP 7 meV per GPa, though a soft crystal's error per GPa can be many times that."}, "notes": ["Its molecules, chains or layers are only weakly bound to one another, so the modulus, and any slope per GPa, is rough.", "The remaining notes are on the crystal's structure and ground state.", "In a crystal of molecules, the gap in r²SCAN+rVV10 was typically 35 to 45% narrower than by G₀W₀ in our tests."], "caution": "Some of these results are doubtful; see the notes after them.", "values": {"gap_slope_with_pressure_meV_per_GPa": null, "gap_slope_with_log_volume_eV": null, "least_direct_gap_slope_with_log_volume_eV": null, "hydrostatic_bulk_modulus_GPa": 25.1}, "structure": {"cell": {"a": 7.956, "b": 9.686, "c": 7.27}, "sites": [["C", "4e", 0, 0, 0.1893], ["C", "8h", 0.1366, 0.0536, 0.0954], ["H", "4e", 0, 0, 0.3381], ["H", "8h", 0.1217, 0.6389, 0.3646], ["H", "8h", 0.1896, 0.5281, 0.1977], ["H", "8h", 0.23, 0.1884, 0.2854], ["N", "8h", 0.2267, 0.6055, 0.2928], ["Cl", "4g", 0.1706, 0.384, 0], ["Cl", "4g", 0.3961, 0.8013, 0]], "relaxed_in": "r²SCAN+rVV10", "starting_structure": "a measured one from the Crystallography Open Database"}, "ground_state": {"method": "r²SCAN+rVV10", "program": "dft", "energy_above_hull_meV_per_atom": 131, "band_gap_eV": 4.07, "magnetic_order": "none"}, "notes_on_the_results": {"notes": ["With 2% less and more volume (steps of 0.02 in ln V), and the shape and atoms relaxed, the pressure changes by +0.53 and −0.48 GPa, which is a bulk modulus of 25.1 GPa. Each 1% of volume changes a by 0.52%, b by 0.12% and c by 0.37%.", "The r²SCAN+rVV10 gap changes by +13 meV when squeezed and by −45 meV when stretched. Those make no single slope. The squeezed side alone gives a dE/d ln V of −0.65 eV and the stretched side −2.24, and neither counts as a result.", "The least direct gap changes by +12 meV when squeezed and by −25 meV when stretched. Those make no single slope. The squeezed side alone gives a dE/d ln V of −0.58 eV and the stretched side −1.25, and neither counts as a result."]}, "run_times": {"this_property": ["r²SCAN+rVV10 relaxation in a fixed cell, 6 runs (56 atoms, 72 k-points): from 10 s (1 step) to 39 s (3 steps) on 16 vCPUs, summing to 1.8 min.", "r²SCAN+rVV10 single point with band energies, 3 runs (56 atoms, 24 k-points): from 8 s (bands at 35 k-points) to 9 s (bands at 44 k-points) on 16 vCPUs (AMD EPYC), summing to 25 s.", "Together these used 36 vCPU-minutes."]}}